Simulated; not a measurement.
{"formula": "NaNpW2O8", "space_group": "I-4", "property": "Bader charges", "method": {"name": "r²SCAN+U (U = 1 eV on Np and 3 eV on W), with Bader's analysis of the density", "program": "our DFT code", "known_error": "In our tests on over 100 crystals, our DFT code's and VASP's mean charges of an element differed by 0.01 e in the median, and by about 0.3 e at most, in perchlorates, where our DFT code's match a calculation with all the electrons."}, "notes": ["A Bader charge is not an oxidation state: in a salt it's usually smaller, and in an alloy it also counts how the atoms share the space.", "Our own script averages the atoms' charges, and gives any maximum of the density on a bond between two like atoms of a non-metal or metalloid to those atoms.", "The values leave out spin–orbit coupling.", "The remaining notes are on the crystal's structure and ground state.", "The ground state's moments on neptunium are the spins alone, without the orbital moments that spin–orbit coupling brings. The real moments on neptunium, and their order, may be quite different, or they may vanish.", "With spin–orbit coupling a gap in r²SCAN+U is usually too narrow, so it needn't be nearer the real one than the gap without.", "r²SCAN+U can choose the wrong magnetic order, or give one to a crystal that really has none."], "caution": "The crystal's structure or ground state is in some doubt; see the notes after the results.", "structure": {"cell": {"a": 5.324, "c": 11.463}, "sites": [["Na", "2a", 0, 0, 0], ["Np", "2c", 0, 0.5, 0.25], ["W", "2b", 0, 0, 0.5], ["W", "2d", 0, 0.5, 0.75], ["O", "8g", 0.1472, 0.236, 0.4122], ["O", "8g", 0.1558, 0.7376, 0.8337]], "relaxed_in": "r²SCAN+U (U = 1 eV on Np and 3 eV on W)", "starting_structure": "a calculated one from the Open Quantum Materials Database"}, "values": {"mean_charges_e": {"Na": 0.91, "Np": 2.33, "W": 3.04, "O": -1.16}, "mean_basin_volumes_Å3": {"Na": 8.4, "Np": 17.9, "W": 10.0, "O": 14.5}}, "ground_state": {"method": "r²SCAN+U", "program": "our DFT code", "energy_above_hull_meV_per_atom": 0, "magnetic_order": "ferromagnetic", "kind_of_order_is_decided_in_this_method": false}, "notes_on_the_results": {"notes": ["The remaining notes are on the crystal's structure and ground state.", "The magnetic order is undecided, since the lowest states are too close to rank with confidence.", "The gap depends on the order: in r²SCAN+U and on the same k-points, another state, with opposed spins and no net moment, has a gap that is 0.15 eV wider.", "An order of the f orbitals strains the crystal by up to 0.4% and shifts atoms by up to 0.02 Å, which is averaged out in the structure that is given."]}, "run_times": {"this_property": ["Our DFT code, r²SCAN+U single point with Bader charges (12 atoms, 256 k-points, spin-polarised): 46 s on 16 vCPUs (Intel Xeon)."]}}